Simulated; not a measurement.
{"step": "Si–H → H in one of that atom's back bonds, in a cell of charge −1", "site": "a dangling bond on Si, backed by two Si and one O", "place": "0.7 Å into the Si from interface 2, Si(001) under SiO₂", "stack": "SiO₂ on Si(001) (model 3)", "series": ["H that leaves one passivated site, to end in a back bond (at H111, a dangling bond on Si, backed by two Si and one O) in a stack of SiO₂ on Si(001) (model 3), by the charge", "the step X–H → H in one of that atom's back bonds, in a cell of charge −1 (X is the site's own atom), at the dangling bonds in a stack of SiO₂ on Si(001) (model 3)", "X–H → H in one of that atom's back bonds, in a cell of charge −1 (X is the site's own atom), at the dangling bond that H111 leaves in a stack of SiO₂ on Si(001) (model 3), and in stacks of the same bonding, by the channel's share of Ge"], "model": "The clean cell has 208 atoms and is 10.9 × 10.9 Å in the plane. It repeats 18 Å of Si and 12 Å of amorphous SiO₂, with no vacuum. In the plane the Si has r²SCAN's lattice constant (a = 5.444 Å). The film is one small, fully bonded network of about 2.2 g/cm³, which stands in for the glass. The channel's atoms with one, two and three bonds to O number 2, 5 and 2 at interface 1, and 2, 5 and 0 at interface 2. The cell is one of 48 networks that were annealed by switching bonds under a model of springs, with six H atoms on chosen sorts of site. The learned potential PET-MAD relaxed the lowest, and r²SCAN chose among eight for a low energy, a clean gap, a small field in the channel and a usual density. The cell was aged until 47 anneals and pushes with PET-MAD proposed nothing that r²SCAN put 0.01 eV lower. r²SCAN then relaxed its atoms and its period. A real interface has many local structures, and this is only one. The disorder of so small a cell leaves a built-in field of about 0.5 V/nm in the film, in HSE06, which shifts its levels with depth.", "method": "Plane-wave PAW DFT in our DFT code, with waves that fade out about a cutoff of 510 eV and end at 561, the one k-point (¼, ¼, ¼) and 0.01 eV of Gaussian smearing. A model of springs sketched routes for this step, with its possible partners and the sides from which they meet. A learned potential followed those, and proposed 2 routes. The meta-GGA r²SCAN took a single point at each one's top, and relaxed the ends of each, with all atoms free in a fixed lattice. It ran a climbing-image nudged elastic band of five inner images on 2 of them, and the one with about the lowest top is given, with a preference for the named bonds and for low ends. The values in the screened hybrid HSE06 and the double range-separated hybrid HISS are single points on r²SCAN's structures. A charge's periodic images are removed by this study's own solution of Komsa and Pasquarello's model for layered dielectrics. A band edge is the bulk's in the same functional, lined up by the potential in its layer. Every functional's start, top and end were solved with a search for lower electronic states. This is one step at one site of one model, and another mechanism can be lower. The energies have no vibrations, tunnelling or temperature.", "known_errors": "Against 10 measured activation energies of H₂'s reaction with dangling bonds and of the H's loss, with zero-point terms, HSE06 was 0.35 eV off on average (16% of their size). That missed our marks, but beat predicting no change between like cases. The others' mean misses were: HISS 0.36 eV (17%), r²SCAN 0.39 eV (18%). At the Si and Ge of a channel, its barriers counted from H₂ in the gas were on average 0.33 eV too low (21%), and its energies to free an H atom 0.48 eV too high (18%). Some of the measured barriers count from H₂ dissolved in the oxide, which could move that first error by 0.1 eV (6%) either way. Those are all in Si, SiGe, SiC or SiO₂, and no other material's, passivant's or step's energy was checked. This stack's HSE06 barrier for holes from Si into amorphous SiO₂, as a mean over its interfaces, is 0.69 eV (15%) under the median of 4 laboratories' measurements. This stack's HSE06 barrier for electrons from the valence edge of Si into amorphous SiO₂, as a mean over its interfaces, is 0.55 eV (13%) under the median of 2 laboratories' measurements. In 162 cases drawn at random, a wider search from another seed found a top over 0.1 eV lower in r²SCAN for 11, by up to 1.05 eV (65% of its barrier). In 124 cases, VASP's r²SCAN barrier on the same structures differed by 0.01 eV on average (0.9%).", "notes": ["The hybrids' values are single points on r²SCAN's path.", "In HSE06, HISS and r²SCAN throughout the step a carrier stays in the stack's own bands, or on atoms further from the site, so the reacting atoms have another charge than the cell's, and the energies have no correction."], "conventions": "The reaction energy is the end's less the start's. Each is this route's own local minimum, with the reactants or the products side by side, and their lowest form can lie well under it. Atoms keep their numbers in the clean stack, but for added ones and the site's own H, which follow those, and z runs across the layers. Each near atom is given in one periodic image, so a bond may cross the cell's edge. An IAO charge is an atom's charge in our DFT code's intrinsic atomic orbitals. This thin cell's gap is wider than the bulk's, so it can hold a carrier on atoms that it would leave in a thick layer.", "bonds_in_r²SCAN": {"broken": ["Si1–Si10"], "formed": ["Si10–H209"]}, "barrier_eV": {"HSE06": 1.96, "HISS": 2.17, "r²SCAN": 1.87}, "reverse_barrier_eV": {"HSE06": 0.07, "HISS": 0.11, "r²SCAN": 0.05}, "reaction_energy_eV": {"HSE06": 1.89, "HISS": 2.07, "r²SCAN": 1.81}, "agreement_of_the_functionals": {"spread_of_the_barrier": "0.30 eV, or 15% of HSE06's barrier", "all_give_the_reaction_energy_one_sign": true}, "paths": {"r²SCAN": {"distance_along_it_angstrom": [0.0, 0.45, 0.95, 1.43, 1.84, 2.34, 2.82], "uncorrected_energy_eV": [0.0, 0.04, 0.19, 0.54, 1.31, 1.87, 1.81], "lengths_angstrom": {"Si1–Si10": [2.35, 2.34, 2.32, 2.31, 2.47, 2.81, 3.08], "Si10–H209": [3.3, 3.18, 2.95, 2.56, 2.19, 1.85, 1.64]}}}, "hydrogen's_vibrations_in_r²SCAN": {"moving_atoms_with_all_others_held": ["H209"], "harmonic_modes_per_cm": {"start": [655, 782, 2304], "top": [332, 762, 1871], "end": [676, 904, 1592]}, "note": "The top's unstable mode needs atoms that are held here, so it isn't among these, and the top's zero-point term keeps a mode too many.", "zero_point_energy_to_add_eV": {"barrier": {"H": -0.048, "D": -0.034}, "reverse_barrier": {"H": -0.013, "D": -0.009}, "reaction_energy": {"H": -0.035, "D": -0.025}}}, "rates": {"about": "Estimates as (kT/h) exp(−barrier/kT), with any zero-point term above, and with no entropy or tunnelling. They are for atoms that already lie as at that end, so the supply of a reactant isn't in them. A barrier under 0.15 eV has none, nor has a path with no top between its ends, or an end that is held or that lies over a dip. The isotope ratio is from the harmonic partition functions of the modes above. An error of 0.1 eV is a factor of 18 at 125 °C, and of 6 at 400 °C.", "forward at 125 °C": {"log10_per_second": {"HSE06": -11.3, "HISS": -13.9, "r²SCAN": -10.1}, "spread_in_decades": 3.8, "rate_over_that_with_D_for_every_moving_H": 1.4}, "forward at 400 °C": {"log10_per_second": {"HSE06": -1.2, "HISS": -2.7, "r²SCAN": -0.5}, "spread_in_decades": 2.2, "rate_over_that_with_D_for_every_moving_H": 1.2}}, "electrons_in_HSE06": {"gap of Si, eV": 1.13, "start": {"iao_charges": {"H209": -0.12, "Si1": 0.68, "Si10": -0.15}, "hirshfeld_spins": {"Si40": 0.02, "Si46": 0.02, "Si55": 0.02, "Si56": 0.02}}, "top": {"iao_charges": {"H209": -0.06, "Si1": 0.47, "Si10": -0.02}, "hirshfeld_spins": {"Si55": 0.02, "Si39": 0.02, "Si40": 0.02, "Si43": 0.02}}, "end": {"iao_charges": {"H209": -0.11, "Si1": 0.47, "Si10": 0.07}, "hirshfeld_spins": {"Si39": 0.02, "Si40": 0.02, "Si43": 0.02, "Si46": 0.02}}}, "ends_in_r²SCAN": {"start": [{"atom": "H209", "bonds_angstrom": {"Si1": 1.465}}, {"atom": "Si1", "bonds_angstrom": {"H209": 1.465, "O154": 1.645, "Si9": 2.331, "Si10": 2.348}, "bond_angles_degrees": [104.1, 105.1, 105.4, 109.0, 115.7, 118.1]}, {"atom": "Si10", "bonds_angstrom": {"Si1": 2.348, "Si4": 2.365, "Si19": 2.372, "Si18": 2.373}, "bond_angles_degrees": [102.2, 103.5, 109.5, 111.5, 112.6, 116.2]}], "end": [{"atom": "H209", "bonds_angstrom": {"Si10": 1.637, "Si1": 1.646}, "bond_angles_degrees": [139.0]}, {"atom": "Si1", "bonds_angstrom": {"H209": 1.646, "O154": 1.671, "Si9": 2.408}, "bond_angles_degrees": [96.9, 101.7, 105.8]}, {"atom": "Si10", "bonds_angstrom": {"H209": 1.637, "Si18": 2.356, "Si19": 2.357, "Si4": 2.359}, "bond_angles_degrees": [93.0, 101.3, 104.4, 113.1, 119.1, 125.6]}]}, "near_atoms_in_r²SCAN_angstrom": {"start": {"H209": [-0.85, 1.19, -0.77], "Si1": [-1.38, 0.24, 0.22], "Si10": [0.16, -1.02, 1.46], "O187": [1.22, 1.89, -0.93], "O154": [-2.23, -0.87, -0.65], "Si4": [1.26, -2.63, 0.12], "O161": [1.89, -1.92, -1.23], "Si18": [1.56, 0.34, 2.82], "Si133": [1.37, 1.6, -2.51], "Si9": [-2.63, 1.56, 1.67], "O202": [2.18, 0.22, -2.79], "O178": [-0.08, 1.4, -3.19], "Si2": [1.73, 3.06, 0.13], "O205": [0.14, -3.75, -0.37], "Si129": [-3.07, -1.34, -1.94], "Si19": [-1.21, -2.37, 2.84], "O189": [-3.74, -0.03, -2.65], "O156": [-3.2, 3.23, -0.92], "Si142": [-1.17, 2.35, -3.9], "O207": [-1.57, 3.57, -2.93], "Si6": [-4.12, 2.72, 0.33], "Si15": [2.91, -3.73, 1.44], "Si29": [2.86, -1.01, 4.26], "Si28": [0.18, -3.79, 4.12]}, "top, those over 0.1 Å from the start": {"H209": [0.0, 0.0, 0.0], "Si1": [-1.43, 0.5, -0.22], "O187": [1.13, 1.97, -0.93], "Si9": [-2.52, 1.51, 1.63]}, "end, those over 0.1 Å from the start": {"H209": [-0.14, -0.11, 0.31], "Si1": [-1.48, 0.59, -0.34], "Si10": [0.27, -1.09, 1.56], "Si9": [-2.53, 1.51, 1.61]}}, "other_routes_in_r²SCAN": ["Its top lies 0.00 eV over the given one's."], "run_times": ["r²SCAN relaxation in our DFT code (208 atoms): 37 s on 16 vCPUs (AMD EPYC).", "r²SCAN single point with a search for lower states in our DFT code, 4 runs (208 atoms): 67 to 235 s each on 16 vCPUs (AMD EPYC, Intel Xeon).", "sketches of the reaction's routes from a model of springs: 6 s on 2 vCPUs (AMD EPYC).", "searches for saddles and their ends with a learned potential, and not DFT (208 atoms): 16 s on one shared H100.", "r²SCAN single point in our DFT code, 2 runs (208 atoms): 78 to 98 s each on 16 vCPUs (AMD EPYC, AMD EPYC 9755).", "r²SCAN relaxation of a reaction's end in our DFT code, 4 runs (208 atoms): 161 to 236 s each on 16 vCPUs (AMD EPYC 9755, Intel Xeon).", "r²SCAN elastic band in our DFT code, 2 runs (208 atoms): 1,961 to 2,952 s each on 16 vCPUs (Intel Xeon).", "HSE06 single point with a search for lower states in our DFT code, 3 runs (208 atoms): 851 to 2,173 s each on 16 vCPUs (Intel Xeon).", "HSE06 single point with a search for lower states in our DFT code (208 atoms): 27 s on one H100.", "HISS single point with a search for lower states in our DFT code, 4 runs (208 atoms): 1,128 to 2,130 s each on 16 vCPUs (AMD EPYC, Intel Xeon, Intel Xeon 6975P-C).", "r²SCAN displacements of hydrogen in our DFT code, 3 runs (208 atoms): 206 to 319 s each on 16 vCPUs (AMD EPYC, Intel Xeon)."]}